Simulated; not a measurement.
{"property": "capture of carriers at a defect's level", "host": "rutile TiO₂", "formula": "TiO2", "space_group": "P4_2/mnm", "defect": "Pd on a site of Ti", "symbol": "Pd_Ti", "level": "(-1/-2)", "series": ["Capture at the levels of Pd_Ti in rutile TiO₂", "Capture at the (-1/-2) level of Pd_Ti in rutile TiO₂, alone and with a neighbouring defect", "Capture at the (-1/-2) level of defects on a site of Ti in rutile TiO₂", "Capture at the (-1/-2) level of Pd on a cation's site, in several hosts"], "method": "Every value is calculated by DFT, and not measured, in our plane-wave PAW DFT code. Each is under its method's name: the screened hybrid HSE06; DD-r²SCAN, which is r²SCAN with a share of 1/ε∞ = 0.143 of unscreened exact exchange; the middle-range hybrid HISS; or plain r²SCAN, whose gap is too narrow. The cell has 144 sites, on r²SCAN's lattice, with one mean-value k-point and smooth cutoffs centred on 510 eV (HSE06 and HISS) and 540 eV (DD-r²SCAN and r²SCAN). Each charge's start came from a search of many sites, shapes and spins in r²SCAN and HSE06. HSE06 relaxed those starts. To find two states that a downhill path joins, one charge's structure is then given the other charge and relaxed. Each method relaxed both states at those spins, and followed each along the line through the minima, with closed shells kept unpolarised. Lower electronic states were searched for at both minima's structures, and not at the other points. The points take a looser SCF tolerance than the default, which moved a test's energy by under 0.2 meV. Where the carrier leaves its orbital on the defect, the difference of the two curves is extended as a straight line. Levels have Kumagai and Oba's correction (Phys. Rev. B 89, 195205), and count from that method's own band edges. The ions beyond the cell are added, as a second vibration that a point charge displaces, to the relaxation energies, Huang–Rhys factors, light, barriers and cross-sections. Cross-sections follow Alkauskas, Yan and Van de Walle (Phys. Rev. B 90, 075202), on each method's anharmonic curves. All take HSE06's electron–phonon coupling with the bands within 26 meV of the edge, uncorrected for the cell's charge, and a point charge's Sommerfeld factor at HSE06's harmonic mean mass. That analysis is by our own code. There is no spin–orbit coupling, dispersion term, vibrational entropy or narrowing of the gap by vibrations.", "lab_check": {"result": "This kind missed most of the marks that were set before it was compared with measurements. Only its levels passed. The figures are HSE06's, mostly for Si, Ge and GaN, and no gate oxide or silicon nitride was checked.", "levels": "Passed in HSE06 and DD-r²SCAN, and missed in the other two. 55 of 57 were found, and missed by 0.13 eV on average (10% of the gap), and by up to 0.67. DD-r²SCAN's missed by 0.13, HISS's by 0.18 and r²SCAN's by 0.28. Differences within a host missed by 0.14 eV, which is 90% of their mean size, though those over 0.2 eV had the right sign in 93% of pairs. The only three in oxides (Ga₂O₃ and ZnO) were all about 0.4 eV too shallow (34 to 71% of their depth). HSE06's gaps of GaN and AlN are 8% too narrow, and the other hybrids' 5 to 16% too wide. Oxides' gaps may be further off.", "relaxation_energies": "Missed. 20 were too large by 0.17 eV on average (53% of the measured mean), as an offset and not a factor, and the other hybrids' were larger still. In GaN about 0.07 eV of that comes from how the measured ones are defined. Changes within a host were good to 28%, and those over 0.1 eV had the right sign in 96% of pairs. Ten phonon energies were 37% too low, largely as they leave out the ions beyond the cell.", "light": "Missed. All 16 energies were too low, by 0.45 eV on average (17%; DD-r²SCAN's missed by 12% and HISS's by 11%) and by up to 1.3 in ZnO, though changes over 0.2 eV within a host all had the right sign. Ten widths in GaN were within 11% on average, but their order was unreliable.", "cross_sections": "Missed badly. 30 of 44 got a value. The 16 that release under three times their relaxation energy were off by a median factor of 10, and by up to 10⁵. The other 14 were off by a median factor of about 6,000, and by up to 10¹⁰ or more, nearly all too low, as were all 7 at attractive centres.", "barriers": "Missed. The cross-sections' own had a value for only 11, which missed by 0.02 eV on average, or as much as their size. Of the 16 classical barriers on the curves, 8 were under 0.1 eV, and the rest were 0.12 to 2.3 eV. So a high barrier or a small cross-section here doesn't show that the real capture is slow."}, "known_error": "A random sample, of 69 levels of 25 defects, was repeated in HSE06 in a cell about twice as large, at one k-point. In gaps over 2 eV the levels moved by 0.3% of the gap on average, the relaxation energies by 1.5% of their mean and the barriers by 5% of theirs. In narrower gaps those were 1.3%, 7% and 27%, the last mostly in a few cases. Cross-sections typically moved under twofold, but at worst by over 10⁵ (in Ge). By the later, fuller set of those repeats, about one in nine distances between the minima, and one in seven Huang–Rhys factors, moved by 10% or more. Searching 26 crossings in all coordinates changed their barriers by about 20% of their mean, and lowered 5 by over 0.1 eV. In a small cell, VASP's HSE06 repeated 172 sums of the two relaxation energies to 0.3% of their mean in the wider gaps, and to 0.5% in the narrower. In one more it ended in another electronic state, and was 55% higher. A barrier that rests on an extended curve is rough. Searching 47 defects again, with three times the random moves, found a state that was over 0.1 eV lower at 5 of their 154 stable charges (3%), all in oxides.", "definitions": "Q is the mass-weighted distance along the straight line from the higher charge's minimum (x = 0) to the lower's (x = 1). A charge's relaxation energy is its energy at the other's structure above its own minimum. Its phonon energy is from the cell's curvature along Q about that minimum, and its Huang–Rhys factor counts the phonons in its relaxation. A barrier on the curves is the least classical energy at which the two states meet, with the carrier at its band's edge. Tunnelling or a crossing off the line can make a real activation energy far lower, and a repulsive centre's field adds to it. Marcus's is (released − λ)²/4λ, for the mean relaxation energy λ, where the two are within twofold. A capture is inverted if it releases more than the final charge's relaxation energy. Light's energies are vertical ones, between the level and that band's edge. They're given where they lie in the gap and both charges keep the carrier on the defect, and don't show that it glows. A width is at half height, for a Gaussian. It takes one vibration along the line for all those in the cell, and so is narrower than they would give wherever soft and stiff ones both take part. A cross-section is for direct capture by many phonons alone, into one final structure, and is the coefficient over √(3kT/m), with the density-of-states mass. It leaves out capture through excited or hydrogen-like states, other vibrations, Auger capture and light, so a real one can be far larger. The carrier is taken to be in its band, though many oxides trap holes by themselves. A host's atom between the sites, with an empty site beside it, has sometimes just swung aside by about 1 Å, with its bonds whole. A small v is a vacancy.", "notes_with_values_in_HSE06_unless_they_name_another_method": ["This host has a very soft polar vibration, so its values depend more than most on the cell and the lattice.", "In this host HSE06 traps a hole with no defect, about 0.23 eV from its band's edge, and an electron about 0.21 eV from its own. So a defect binds one only by as much as its level is deeper than that.", "Some of these results are doubtful; see the notes after them."], "band_gap_eV": {"HSE06": 3.42, "DD-r²SCAN": 3.47, "HISS": 4.16, "r²SCAN": 2.22}, "level_above_valence_band_eV": {"HSE06": 2.08, "DD-r²SCAN": 2.03, "HISS": 2.43, "r²SCAN": 1.49}, "distance_between_the_minima_u½Å": {"HSE06": 2.24, "DD-r²SCAN": 1.91, "HISS": 1.77, "r²SCAN": 1.51}, "longest_move_of_an_atom_Å": {"HSE06": 0.15, "DD-r²SCAN": 0.14, "HISS": 0.15, "r²SCAN": 0.13}, "part_of_each_relaxation_energy_from_ions_beyond_the_cell_eV": 0.26, "states": [{"charge": -1, "net_spin_μB": 1, "structure_in_HSE06": "One Pd lies on a 6-fold site of Ti, with 6 O at 2.02 to 2.11 Å.", "relaxation_energy_eV": {"HSE06": 1.16, "DD-r²SCAN": 1.12, "HISS": 1.32, "r²SCAN": 0.93}, "phonon_energy_meV": {"HSE06": 41, "DD-r²SCAN": 47, "HISS": 57, "r²SCAN": 52}, "Huang_Rhys_factor": {"HSE06": 25.0, "DD-r²SCAN": 21.0, "HISS": 22.0, "r²SCAN": 16.0}}, {"charge": -2, "net_spin_μB": 2, "structure_in_HSE06": "One Pd lies on a 6-fold site of Ti, with 6 O at 2.10 to 2.16 Å.", "relaxation_energy_eV": {"HSE06": 1.17, "DD-r²SCAN": 1.13, "HISS": 1.36, "r²SCAN": 0.87}, "phonon_energy_meV": {"HSE06": 39, "DD-r²SCAN": 44, "HISS": 53, "r²SCAN": 49}, "Huang_Rhys_factor": {"HSE06": 26.0, "DD-r²SCAN": 22.0, "HISS": 24.0, "r²SCAN": 15.0}}], "electron_capture": {"reaction": "Pd_Ti(-1) + e⁻ → Pd_Ti(-2)", "centre": "repulsive", "energy_released_eV": {"HSE06": 1.34, "DD-r²SCAN": 1.45, "HISS": 1.73, "r²SCAN": 0.72}, "barrier_rests_on_an_extended_curve_in": "HSE06, DD-r²SCAN and HISS", "barrier_on_the_curves_eV": {"HSE06": 0.01, "DD-r²SCAN": 0.02, "HISS": 0.03, "r²SCAN": 0.01}, "Marcus's_barrier_eV": {"HSE06": 0.01, "DD-r²SCAN": 0.02, "HISS": 0.03, "r²SCAN": 0.01}, "emitted_light_eV": {"HSE06": 0.17, "DD-r²SCAN": 0.32, "HISS": 0.37}, "absorbed_light_that_frees_the_carrier_eV": {"HSE06": 2.5, "DD-r²SCAN": 2.56, "HISS": 3.05, "r²SCAN": 1.65}, "doubts_on_the_cross_section": "The coupling along the line is very weak, as it is where symmetry forbids it, so other vibrations, or a band just past the edge, may carry the capture.", "direct_multiphonon_cross_section_at_300_K_cm²": {"HSE06": 8e-18, "DD-r²SCAN": 4e-18, "HISS": 3e-18, "r²SCAN": 3.8e-18}, "its_range_among_the_hybrids_in_decades": 0.4, "in_HSE06": {"coupling_eV_per_u½Å": 0.0011, "coupling_taken_at": "Pd_Ti(-2)", "Sommerfeld_factor_at_300_K": 0.88, "coefficient_at_300_K_cm³_per_s": 9.9e-11, "cross_section_cm²": {"150 K": 1.1e-17, "450 K": 6.3e-18}, "its_activation_energy_near_300_K_eV": -0.01}}, "hole_capture": {"reaction": "Pd_Ti(-2) + h⁺ → Pd_Ti(-1)", "centre": "attractive", "energy_released_eV": {"HSE06": 2.08, "DD-r²SCAN": 2.03, "HISS": 2.43, "r²SCAN": 1.49}, "barrier_rests_on_an_extended_curve_in": "HSE06, DD-r²SCAN, HISS and r²SCAN", "barrier_on_the_curves_eV": {"r²SCAN": 0.09}, "Marcus's_barrier_eV": {"HSE06": 0.18, "DD-r²SCAN": 0.18, "HISS": 0.22, "r²SCAN": 0.1}, "emitted_light_eV": {"HSE06": 0.92, "DD-r²SCAN": 0.91, "HISS": 1.1, "r²SCAN": 0.56}, "its_width_at_0_K_eV": {"HSE06": 0.56, "DD-r²SCAN": 0.57, "HISS": 0.65}, "absorbed_light_that_frees_the_carrier_eV": {"HSE06": 3.25, "DD-r²SCAN": 3.16, "HISS": 3.79}, "doubts_on_the_cross_section": "The coupling along the line is very weak, as it is where symmetry forbids it, so other vibrations, or a band just past the edge, may carry the capture. An attractive centre often captures much faster through its hydrogen-like states.", "direct_multiphonon_cross_section_at_300_K_cm²": {"HSE06": 1.6e-22, "DD-r²SCAN": 1.2e-22, "HISS": 4.9e-23, "r²SCAN": 1.1e-21}, "its_range_among_the_hybrids_in_decades": 0.5, "in_HSE06": {"coupling_eV_per_u½Å": 0.0, "coupling_taken_at": "Pd_Ti(-1)", "Sommerfeld_factor_at_300_K": 1.6, "coefficient_at_300_K_cm³_per_s": 1.2e-15, "cross_section_cm²": {"150 K": 1.1e-22, "450 K": 2.8e-22}, "its_activation_energy_near_300_K_eV": 0.03}}, "agreement_between_methods": {"the_level_lies": {"in the gap's upper half": "HSE06, DD-r²SCAN, HISS and r²SCAN"}, "the_lower_barrier_on_the_curves_is": {"the electron's": "HSE06, DD-r²SCAN, HISS and r²SCAN"}, "the_electron's_capture_is": {"inverted": "HSE06, DD-r²SCAN and HISS", "not inverted": "r²SCAN"}, "the_hole's_capture_is": {"inverted": "HSE06, DD-r²SCAN, HISS and r²SCAN"}, "range_of_λ_among_the_hybrids_as_percent_of_its_mean": 18}, "atoms_in_HSE06": {"orbital_that_takes_the_carrier": "By Löwdin's projections at x = 0.5 and one k-point, which can make like atoms differ, it has 45% on Pd1 (mostly d), 9% on O1 (mostly p), 9% on O3 (mostly p), 9% on O4 (mostly p) and 9% on O2 (mostly p), and 1% on the half of the atoms that is furthest from the defect.", "bonds_and_near_distances_that_change_most_Å_from_-1_to_-2": ["O1–Pd1 2.017 → 2.160", "O2–Pd1 2.018 → 2.161", "O3–Pd1 2.018 → 2.160", "O4–Pd1 2.019 → 2.161", "Ti1–O1 1.969 → 1.853", "Ti2–O4 1.985 → 1.869"], "columns": "atom | place at x = 0, in Å from the defect's middle | move to x = 1, in Å | moments at x = 0 and 1, in μB | Bader charges likewise", "nearest_atoms": ["Pd1 | 0.00 0.00 0.00 | 0.00 -0.01 0.00 | 0.62 1.33 | 1.43 1.20", "O1 | 0.92 -0.92 1.55 | 0.05 -0.06 0.13 | 0.01 0.08 | -1.11 -1.14", "O2 | -0.92 0.92 -1.54 | -0.05 0.05 -0.12 | 0.01 0.08 | -1.11 -1.14", "O3 | 0.92 -0.92 -1.55 | 0.05 -0.06 -0.12 | 0.01 0.08 | -1.11 -1.14", "O4 | -0.92 0.92 1.55 | -0.05 0.05 0.12 | 0.01 0.08 | -1.11 -1.14", "O5 | -1.49 -1.49 0.00 | 0.01 0.00 0.00 | 0.07 0.05 | -1.12 -1.13", "O6 | 1.49 1.49 0.00 | -0.01 -0.01 0.00 | 0.07 0.05 | -1.12 -1.14", "Ti1 | 2.32 -2.29 1.46 | -0.05 0.02 -0.01 | 0.00 0.02 | 2.45 2.44", "Ti2 | -2.30 2.34 1.46 | 0.02 -0.05 -0.01 | 0.00 0.02 | 2.45 2.44"]}, "curves_in_HSE06": {"columns": "x | Q in u½Å | the cell's energy in eV above its own minimum, of Pd_Ti(-1) | of Pd_Ti(-2). Brackets mark a point that the curve leaves out, as one charge's electrons are changing their state there or before it, and a dash one that wasn't obtained.", "points": ["-1.45 | -3.23 | 2.630 | –", "-1.10 | -2.45 | 1.425 | –", "-0.75 | -1.67 | 0.621 | –", "-0.38 | -0.86 | 0.155 | (1.429)", "0.00 | 0.00 | 0.000 | 0.915", "0.25 | 0.56 | 0.061 | 0.515", "0.50 | 1.12 | 0.237 | 0.228", "0.75 | 1.68 | 0.519 | 0.057", "1.00 | 2.24 | 0.900 | 0.000", "1.39 | 3.11 | (1.442) | 0.139", "1.81 | 4.06 | – | 0.600", "2.24 | 5.01 | – | 1.404", "2.69 | 6.01 | – | 2.607"]}, "host_crystal": {"primitive_cell_Å": ["0.0000 0.0000 2.9532", "4.5962 0.0000 0.0000", "0.0000 4.5962 0.0000"], "supercell_matrix": [[3, 0, 2], [-3, 2, 0], [-3, 0, 2]], "nearest_image_Å": 12.8, "means_over_directions_in_r²SCAN": {"optical_permittivity": 7.0, "static_permittivity": 562.0, "mean_longitudinal_optical_phonon_meV": 95}, "masses_of_one_band_and_valley_in_HSE06": {"electron": {"density_of_states": 0.89, "harmonic_mean": 0.84}, "hole": {"density_of_states": 2.6, "harmonic_mean": 2.6}}}, "notes_on_the_results": {"notes_with_values_in_HSE06_unless_they_name_another_method": ["At the other charge's structure Pd_Ti(-2) has a lower electronic state than the one whose values are given: by 0.12 eV in HSE06 (net spin 0 μB) and 0.17 eV in r²SCAN (net spin 0 μB)."]}, "run_times": ["HSE06 relaxation and search for lower electronic states in our DFT code, 3 runs (144 atoms): 36 to 40 s each on one H100.", "HSE06 in our DFT code: both charges' relaxations, the points of both curves, and the searches for lower electronic states (144 atoms): 210 s on one H100.", "HSE06 relaxation of the perfect supercell, and band edges in the primitive cell, in our DFT code (144 atoms): 18 s on one H200.", "HSE06 electron–phonon couplings with the band edges in our DFT code (144 atoms): 151 s on one H100.", "DD-r²SCAN in our DFT code: both charges' relaxations, the points of both curves, and the searches for lower electronic states (144 atoms): 254 s on one H100.", "DD-r²SCAN relaxation of the perfect supercell, and band edges in the primitive cell, in our DFT code (144 atoms): 30 s on one H200.", "HISS in our DFT code: both charges' relaxations, the points of both curves, and the searches for lower electronic states (144 atoms): 291 s on one H100.", "HISS relaxation of the perfect supercell, and band edges in the primitive cell, in our DFT code (144 atoms): 29 s on one H100.", "r²SCAN in our DFT code: both charges' relaxations, the points of both curves, and the searches for lower electronic states (144 atoms): 1,396 s on 32 vCPUs (AMD EPYC 9755).", "r²SCAN relaxation of the perfect supercell, and band edges in the primitive cell, in our DFT code (144 atoms): 14 s on 32 vCPUs (AMD EPYC)."]}